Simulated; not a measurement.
{"formula": "Sr4Nb2O9", "space_group": "P6_3/m", "property": "Seebeck coefficient against doping and temperature", "of": {"carriers": "holes"}, "method": {"name": "Boltzmann equation at a constant relaxation time, on HSE06's bands with spin–orbit coupling, as our own script fitted them to its levels and r²SCAN's", "program": "The DFT code and BoltzTraP2 26.3.1", "known_error": "In our only tests with gaps over 1 eV in r²SCAN, on three oxides and TiCoSb, whose gaps reach 2.2 eV, it fell short of all 14 measured coefficients, typically by a third. Our checks add no k-points between the lines that a note describes, so a value can occasionally be off by several times what they show, above all where many bands cross near an edge, as in a supercell."}, "notes": ["Each mass is that of one parabolic band with as many holes and the same conductivity or Seebeck coefficient.", "The values without an axis are for grains of all orientations side by side.", "While one sign of carrier conducts, the coefficient depends on how the relaxation time changes with energy, and not on its length. The second set of values has scattering in proportion to the density of states, which in doped crystals missed measurements by more, nearly always falling short, and sometimes had the wrong sign.", "Doping only moves the Fermi level in the static crystal's bands, which is crude at 10²¹ per cm³. Phonon drag and polarons are left out, and whether the crystal can be so doped or so heated isn't calculated.", "The remaining notes are on the crystal's structure and ground state.", "In a wide-gap oxide of Ti, V, Nb, Ta, Mo or W, the gap in r²SCAN is typically 0 to 15% below the measured edge of absorption, by our tests."], "caution": "Some of these results are doubtful; see the notes after them.", "structure": {"cell": {"a": 5.883, "c": 15.692}, "sites": [["Sr", "2a", 0, 0, 0.25], ["Sr", "2b", 0, 0, 0], ["Sr", "4f", "1/3", "2/3", 0.1389], ["Nb", "4f", "1/3", "2/3", 0.6542], ["O", "6h", 0.448, 0.0374, 0.25], ["O", "12i", 0.0826, 0.3501, 0.6032]], "relaxed_in": "r²SCAN", "starting_structure": "a calculated one from the Materials Project"}, "values": {"net_doping_per_cm3": [1e+18, 1e+19, 1e+20, 1e+21], "seebeck_coefficient_microvolt_per_K": {"300 K": [748, 550, 352, 156], "600 K": [797, 598, 400, 200], "900 K": [829, 630, 432, 233]}, "seebeck_coefficient_with_scattering_by_density_of_states_microvolt_per_K": {"300 K": [702, 504, 307, 124], "600 K": [780, 581, 383, 188], "900 K": [817, 619, 420, 223]}, "seebeck_coefficient_by_axis_microvolt_per_K": {"a": {"300 K": [752, 554, 356, 159], "600 K": [798, 599, 400, 200], "900 K": [827, 629, 430, 231]}, "c": {"300 K": [null, null, null, null], "600 K": [null, null, null, null], "900 K": [null, null, null, null]}}, "conductivity_over_relaxation_time_1e18_per_ohm_m_s": {"300 K": [0.0066, 0.066, 0.65, 5.8], "600 K": [0.0041, 0.041, 0.4, 3.7], "900 K": [0.0029, 0.029, 0.29, 2.7]}, "conductivity_over_relaxation_time_by_axis_1e18_per_ohm_m_s": {"a": {"300 K": [0.0089, 0.089, 0.88, 7.9], "600 K": [0.0056, 0.056, 0.55, 5.1], "900 K": [0.004, 0.04, 0.4, 3.7]}, "c": {"300 K": [null, null, null, null], "600 K": [null, null, null, null], "900 K": [null, null, null, null]}}, "fermi_level_below_the_valence_band_top_eV": {"300 K": [-0.17, -0.11, -0.05, 0.02], "600 K": [-0.39, -0.27, -0.15, -0.03], "900 K": [-0.63, -0.45, -0.28, -0.09]}, "conductivity_mass_in_electron_masses": {"300 K": [4.3, 4.3, 4.3, 4.9], "600 K": [6.9, 7.0, 7.0, 7.7], "900 K": [9.7, 9.7, 9.8, 11]}, "seebeck_mass_in_electron_masses": {"300 K": [7.2, 7.2, 7.1, 6.5], "600 K": [5.2, 5.2, 5.2, 4.8], "900 K": [4.5, 4.5, 4.4, 4.2]}, "highest_power_factor_over_relaxation_time_1e10_W_per_m_K2_s": {"300 K": 15, "600 K": 15, "900 K": 15}, "doping_at_that_power_factor_per_cm3": {"300 K": 7e+20, "600 K": 1e+21, "900 K": 1e+21}, "seebeck_coefficient_at_that_power_factor_microvolt_per_K": {"300 K": 185, "600 K": 200, "900 K": 233}, "gap_of_these_bands_eV": 5.41}, "ground_state": {"method": "r²SCAN", "program": "dft", "energy_above_hull_meV_per_atom": 0, "magnetic_order": "none"}, "notes_on_the_results": {"notes": ["The bands are r²SCAN's, corrected by a fit to HSE06's own levels at 35 k-points. Near the edges the fit misses a point that is left out of it by about 3 meV, on average.", "The bands have a gap of 5.41 eV, against a gap of 4.33 eV in r²SCAN with spin–orbit coupling.", "The sums count the calculated bands' states within 1.2 eV of the band edges, with BoltzTraP2's limit on the Fermi function's argument (fd._FD_XMAX) set to 60. For the second set, our script finds the mean squared velocity at each energy in bins of 0.005 meV, on up to eight randomly shifted k-meshes.", "BoltzTraP2 interpolated the bands from 900 k-points that symmetry leaves distinct, and misses further points near the edges by about 2 meV. The crystal's lattice planes lie up to 15.7 Å apart, so each k-point near a band edge was put on a line of 16 across the zone, at right angles to those planes. As a check, the sums were repeated with lines of half as many, and with a Fourier series that is smoother from one line to the next, each time with other random shifts. That changes the given tables of Seebeck coefficients and conductivities by 3% or less, with a coefficient's size taken as at least 86 μV/K and at most 500. Any that it changes by over 5%, or doesn't give, is null, as is an axis's coefficient wherever its conductivity is. So is any mass or power factor that rests on one, or itself changes by over 10%, or whose best doping isn't settled.", "The highest power factor is sought among the dopings of 10¹⁷ to 10²¹ per cm³ that give the coefficient the carriers' own sign, and leave the Fermi level within 0.5 eV of the gap. At 600 and 900 K it is still rising at one of those limits.", "The remaining notes are on the crystal's structure and ground state.", "The crystal's relaxation began in space group P-1 with 30 atoms in the primitive cell, and ended within 0.03 Å of the higher symmetry of space group P6_3/m."]}, "run_times": {"this_property": ["r²SCAN+SOC single point with band energies, 5 runs (30 atoms, 24 k-points): from 25 s (bands at 5 k-points) to 98 s (bands at 51 k-points) on 16 vCPUs, summing to 5.5 min.", "Gaussian-process model of a hybrid's correction to the bands, 3 runs: 1 to 3 s each on 4 vCPUs, summing to 6 s.", "HSE06+SOC single point with band energies, 5 runs (30 atoms, 9 k-points, bands at 6 k-points, light settings): 1.9 to 2.5 min each on 32 vCPUs (AMD EPYC), summing to 10 min.", "r²SCAN+SOC single point with band energies, 12 runs (30 atoms, 24 k-points, bands at 62 k-points): 1.8 to 12 min each on 16 vCPUs (Intel Xeon), summing to 56 min.", "BoltzTraP2, band interpolation and Boltzmann transport, 3 runs (30 atoms, 33 bands): from 36 s (452 irreducible k-points) to 1.7 min (900 irreducible k-points) on 4 vCPUs (AMD EPYC), summing to 3.6 min.", "Together these used 22 vCPU-hours."]}}